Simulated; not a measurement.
{"formula": "Sc8C2N3", "space_group": "C2/m", "property": "surface energy and work function", "of": {"face": "(0 0 1)", "terminations": ["3 Sc, with Sc at 0.10 Å beneath it as cut", "N, with 3 Sc at 1.39 Å beneath it as cut"]}, "method": {"name": "r²SCAN on a slab", "program": "dft", "known_error": "In our r²SCAN tests, work functions were 0.2 eV too low on average and up to 0.7 (37 faces of 16 crystals), and five elements' mean surface energies within 21% of measurement; compounds' are untested."}, "notes": ["The surface stress is rough: in our test on one face of a metal, it went from 0.8 to 1.9 N/m with the mesh and the thickness.", "The cut breaks 32.6 Sc–Sc (3.30 to 3.48 Å) and 8.1 Sc–N (2.27 to 2.29 Å) bonds per nm², for the two new faces together.", "The slab's two sides differ, so its energy and stress are their means, and any pair of numbers is in the order of the terminations.", "The slab is bare and stoichiometric. A learned potential (PET-OMat) chose its cut and starting positions, from which r²SCAN relaxed it, with its middle held. A reconstruction may have been missed, and no other thickness was tried."], "structure": {"cell": {"a": 11.286, "b": 6.529, "c": 5.632, "beta": 109.16}, "sites": [["Sc", "4i", 0.117, 0, 0.7409], ["Sc", "4i", 0.3793, 0, 0.28], ["Sc", "8j", 0.1252, 0.2398, 0.2626], ["C", "4i", 0.2517, 0, 0.5038], ["N", "2a", 0, 0, 0], ["N", "4h", 0, 0.2503, 0.5]], "relaxed_in": "r²SCAN", "starting_structure": "a calculated one from the Alexandria database", "slab": {"atoms": 26, "thickness_A": 10.6, "surface_cell": {"a": 6.52, "b": 6.52, "gamma": 119.9}}}, "values": {"mean_surface_energy_J_per_m2": 1.82, "work_function_eV": [4.42, 4.28], "mean_tensile_surface_stress_averaged_over_directions_N_per_m": -0.5, "outer_atoms_move_out_from_slab_middle_A": [{"Sc": -0.04}, {"N": -0.4}]}, "ground_state": {"method": "r²SCAN", "program": "dft", "energy_above_hull_meV_per_atom": 23, "magnetic_order": "none"}, "notes_on_the_results": {"notes": ["Another cut of this face gives 1.79 J/m²."]}, "run_times": {"this_property": ["The learned potential PET-OMat, first guess at the structure, which DFT may not use (13 atoms): 8 s on 4 vCPUs (Intel Xeon).", "The learned potential PET-OMat, screening and relaxations of candidate slabs, 3 runs (at most 112 atoms): from 50 s (1 face) to 4.8 min (14 faces) on 16 vCPUs, summing to 7.1 min.", "r²SCAN relaxation in a fixed cell (26 atoms, 36 k-points, cell with vacuum, 5 steps): 2.2 min on 4 vCPUs (Intel Xeon 6975P-C).", "r²SCAN relaxation in a fixed cell, 2 runs (cell with vacuum): 45 s (39 atoms, 36 k-points, 7 steps) and 73 s (52 atoms, 24 k-points, 6 steps) on 16 vCPUs (AMD EPYC).", "r²SCAN single point, 2 runs: 2.4 min (13 atoms, 1,215 k-points) and 4.5 min (26 atoms, 81 k-points, cell with vacuum) on 4 vCPUs.", "r²SCAN single point, 4 runs: from 19 s (13 atoms, 1,053 k-points) to 2.0 min (26 atoms, 585 k-points) on 16 vCPUs, summing to 4.2 min.", "r²SCAN relaxation in a fixed cell (26 atoms, 42 k-points, cell with vacuum, 4 steps): 29 s on 16 vCPUs (AMD EPYC).", "r²SCAN single point, 2 runs: 26 s (26 atoms, 90 k-points, cell with vacuum) and 66 s (13 atoms, 1,080 k-points) on 16 vCPUs.", "Together these used 4.7 vCPU-hours.", "These runs were for 4 cuts of its faces together."]}}